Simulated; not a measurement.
{"material": "amorphous La₀.₇Sr₀.₃O₁.₃₅ on 4H-SiC", "family": "amorphous insulators on GaN and silicon carbide", "design": {"channel": "4H-SiC", "host": "La", "guest": "Sr", "share": 0.3, "nitrogen": 0}, "what": "one cell of amorphous La₀.₇Sr₀.₃O₁.₃₅", "formula": "La28Sr12O54", "method": "Quenched from the melt with the learned potential PET-MAD, which also gave the vibrations, and relaxed with its cell in r²SCAN (our DFT code). The gap with vibrations is from one snapshot, so its difference from the gap at rest is noisy. A gap is at Γ. It passes over one filled level for every 20 anions, and up to as many empty ones that are spread over fewer than ten atoms. The optical permittivity is from r²SCAN in VASP.", "check_against_measurements": {"summary": "Barriers for holes were compared with 18 photoemission values from three groups, mostly of simple oxides on GaN. A change of insulator within one group's values was 0.63 eV off, against 1.03 eV for predicting no change, but among the metal oxides alone it was hardly better than predicting no change. Barriers for electrons failed the same check (1.6 eV off, no better than no change), and oxynitrides, the interface's own dipole and the other properties are unchecked.", "properties": {"barrier for holes": {"bar": "missed, with an error in a change of 0.63 eV, where 0.5 was allowed and predicting no change gives 1.03", "least_change_taken_as_resolved": "0.65 eV"}}, "failed": {"barrier for electrons": "an error in a change of 1.63 eV, against a bar of 0.50 and 1.60 for predicting no change"}}, "known_limit": "Against 12 measured cases on GaN and SiC, ten of this method's conduction edges were within about 0.8 eV, as often high as low. MgO's was about 3 eV too low, and that of an oxide of Al and Ti 1.5 eV too high. So a change in the barrier for electrons between insulators was no better than predicting none.", "caveats": ["By our own rule, a cell is partly crystallised if its cations' strongest Bragg peak is over half a perfect crystal's. Glassy ones have 0.15 to 0.4 of it, and some lie between.", "The hybrid's gaps of these glasses can miss those of real films by about 2 eV either way. Silica's is 9.9 eV against a measured 8.9 (Afanas'ev and Stesmans, 2000), and MgO's barriers on GaN are 2.3 eV for holes and 0.1 for electrons, against a measured 1.2 and 2.8 (Supardan and colleagues, 2019)."], "quench_ps": 13.8, "partly_crystallised": false, "density_g_cm3": 5.337, "optical_permittivity_zz": 3.842, "gap_ev": {"r2scan": 3.399, "hse06": 4.35, "dielectric_dependent_pbe0": 5.169, "dielectric_dependent_pbe0_with_vibrations": 4.595}, "cations": {"La": {"anions_around": 5.714, "median_bond_angstrom": 2.43}, "Sr": {"anions_around": 5.333, "median_bond_angstrom": 2.533}}, "largest_force_left_ev_angstrom": 0.194, "structure_from_learned_potential": {"lattice_angstrom": [[12.247, 0.0, 0.0], [0.0, 12.247, 0.0], [0.0, 0.0, 12.247]], "sites_fractional": [["La", 0.9886, 0.4611, 0.8775], ["La", 0.8466, 0.4047, 0.1709], ["O", 0.3424, 0.6092, 0.7377], ["La", 0.4637, 0.4299, 0.1798], ["O", 0.1683, 0.8527, 0.8609], ["O", 0.8171, 0.5161, 0.3336], ["O", 0.9297, 0.7365, 0.549], ["La", 0.2069, 0.178, 0.9112], ["O", 0.2757, 0.4706, 0.2387], ["Sr", 0.5174, 0.7183, 0.8076], ["O", 0.501, 0.0152, 0.3678], ["O", 0.823, 0.8763, 0.8524], ["La", 0.6955, 0.1018, 0.2288], ["Sr", 0.9594, 0.952, 0.2237], ["O", 0.7192, 0.2082, 0.3954], ["O", 0.9419, 0.3014, 0.296], ["O", 0.2034, 0.7932, 0.6417], ["O", 0.0823, 0.3089, 0.8396], ["O", 0.8153, 0.9832, 0.3604], ["Sr", 0.0601, 0.8912, 0.5421], ["La", 0.0159, 0.2041, 0.6885], ["O", 0.4558, 0.8052, 0.6449], ["La", 0.7772, 0.8275, 0.0452], ["O", 0.9958, 0.4728, 0.0725], ["La", 0.5393, 0.9334, 0.5364], ["O", 0.807, 0.0123, 0.0961], ["Sr", 0.2926, 0.3811, 0.42], ["O", 0.8484, 0.1393, 0.736], ["O", 0.7365, 0.9065, 0.5843], ["Sr", 0.1794, 0.4021, 0.0894], ["La", 0.8585, 0.7096, 0.7432], ["La", 0.3462, 0.6319, 0.0234], ["La", 0.6929, 0.9942, 0.7685], ["La", 0.7984, 0.0777, 0.5225], ["O", 0.4882, 0.5537, 0.9374], ["O", 0.1685, 0.0855, 0.7452], ["O", 0.7911, 0.6316, 0.0546], ["La", 0.4847, 0.9487, 0.0109], ["O", 0.1068, 0.9656, 0.3619], ["O", 0.3458, 0.2587, 0.8102], ["La", 0.1585, 0.6714, 0.8007], ["La", 0.2552, 0.649, 0.294], ["La", 0.4075, 0.4292, 0.7694], ["O", 0.5329, 0.9238, 0.8306], ["O", 0.3605, 0.0065, 0.5813], ["O", 0.7036, 0.6375, 0.8007], ["La", 0.2892, 0.9857, 0.393], ["O", 0.6438, 0.4615, 0.1357], ["O", 0.3566, 0.2976, 0.0792], ["O", 0.3434, 0.7944, 0.3976], ["O", 0.0313, 0.0996, 0.9673], ["O", 0.7708, 0.2395, 0.1243], ["La", 0.6752, 0.5098, 0.947], ["La", 0.7111, 0.2859, 0.7473], ["Sr", 0.2157, 0.8898, 0.0593], ["O", 0.407, 0.3534, 0.5853], ["O", 0.8203, 0.3682, 0.8906], ["O", 0.604, 0.8265, 0.1118], ["O", 0.9971, 0.3355, 0.5441], ["O", 0.3744, 0.794, 0.9522], ["La", 0.3172, 0.9264, 0.7598], ["Sr", 0.6903, 0.6306, 0.2291], ["La", 0.3371, 0.6885, 0.5655], ["La", 0.0066, 0.9354, 0.8848], ["Sr", 0.0589, 0.177, 0.3935], ["O", 0.3453, 0.9528, 0.1972], ["O", 0.2105, 0.567, 0.4646], ["O", 0.8613, 0.7754, 0.2263], ["O", 0.6905, 0.3556, 0.5729], ["O", 0.5432, 0.1037, 0.1128], ["O", 0.4346, 0.6401, 0.2074], ["O", 0.9868, 0.077, 0.5485], ["O", 0.619, 0.7752, 0.3917], ["La", 0.841, 0.1649, 0.9757], ["La", 0.4893, 0.83, 0.2674], ["La", 0.8005, 0.7994, 0.4184], ["Sr", 0.3044, 0.1832, 0.6266], ["O", 0.2541, 0.1823, 0.414], ["O", 0.0096, 0.8654, 0.0553], ["O", 0.0089, 0.5703, 0.7177], ["O", 0.4671, 0.319, 0.3264], ["O", 0.3299, 0.0353, 0.9383], ["O", 0.1976, 0.5373, 0.939], ["La", 0.5545, 0.2572, 0.4899], ["La", 0.8328, 0.3645, 0.4419], ["O", 0.6722, 0.142, 0.8828], ["La", 0.9919, 0.6733, 0.0878], ["Sr", 0.3945, 0.1546, 0.2229], ["Sr", 0.4958, 0.2168, 0.947], ["Sr", 0.0275, 0.5513, 0.5304], ["O", 0.1814, 0.7044, 0.1336], ["O", 0.572, 0.3668, 0.8363], ["O", 0.9811, 0.6914, 0.8973], ["O", 0.6191, 0.1133, 0.6148]]}, "structure_after_r2scan": {"lattice_angstrom": [[11.889, -0.45, -0.294], [-0.45, 12.63, -0.241], [-0.294, -0.241, 12.056]], "sites_fractional": [["La", 0.9702, 0.4318, 0.8452], ["La", 0.8663, 0.3843, 0.2357], ["O", 0.3372, 0.6128, 0.7384], ["La", 0.4586, 0.4426, 0.16], ["O", 0.1502, 0.8149, 0.8489], ["O", 0.8633, 0.5265, 0.3765], ["O", 0.9189, 0.7838, 0.57], ["La", 0.2321, 0.163, 0.9291], ["O", 0.269, 0.4651, 0.2179], ["Sr", 0.5192, 0.7292, 0.8098], ["O", 0.4822, 0.0661, 0.3914], ["O", 0.8319, 0.8478, 0.8258], ["La", 0.7183, 0.0901, 0.2159], ["Sr", 0.9657, 0.9249, 0.2131], ["O", 0.7218, 0.2171, 0.3758], ["O", 0.989, 0.3338, 0.3871], ["O", 0.1883, 0.7696, 0.6147], ["O", 0.0407, 0.2696, 0.9215], ["O", 0.8414, 0.0177, 0.3561], ["Sr", 0.0746, 0.9304, 0.5682], ["La", 0.0385, 0.187, 0.7259], ["O", 0.4583, 0.8406, 0.6648], ["La", 0.7604, 0.8361, 0.0188], ["O", 0.9771, 0.4641, 0.1051], ["La", 0.5209, 0.9874, 0.5507], ["O", 0.8379, 0.0103, 0.0538], ["Sr", 0.2673, 0.3823, 0.3986], ["O", 0.902, 0.0762, 0.807], ["O", 0.723, 0.9629, 0.5703], ["Sr", 0.1531, 0.3935, 0.0628], ["La", 0.8384, 0.6858, 0.7287], ["La", 0.3254, 0.6309, 0.9836], ["La", 0.7211, 0.9911, 0.7759], ["La", 0.804, 0.1265, 0.5121], ["O", 0.4683, 0.5253, 0.9685], ["O", 0.1444, 0.0314, 0.7595], ["O", 0.7695, 0.6559, 0.0627], ["La", 0.4906, 0.9602, 0.0229], ["O", 0.0998, 0.9483, 0.3687], ["O", 0.2379, 0.2701, 0.7601], ["La", 0.1345, 0.6499, 0.7595], ["La", 0.2536, 0.6367, 0.271], ["La", 0.3724, 0.4188, 0.755], ["O", 0.615, 0.8902, 0.8987], ["O", 0.3171, 0.9982, 0.5725], ["O", 0.6781, 0.6228, 0.8004], ["La", 0.2863, 0.9736, 0.3677], ["O", 0.6573, 0.4532, 0.1494], ["O", 0.3469, 0.2794, 0.0551], ["O", 0.3537, 0.7926, 0.3869], ["O", 0.131, 0.0394, 0.022], ["O", 0.8686, 0.2131, 0.1688], ["La", 0.6703, 0.511, 0.9571], ["La", 0.6929, 0.2972, 0.7382], ["Sr", 0.2092, 0.8669, 0.0528], ["O", 0.389, 0.3472, 0.5731], ["O", 0.7974, 0.3773, 0.9036], ["O", 0.6337, 0.9017, 0.1541], ["O", 0.9003, 0.3105, 0.6913], ["O", 0.379, 0.8048, 0.9423], ["La", 0.2989, 0.9163, 0.7602], ["Sr", 0.734, 0.6214, 0.26], ["La", 0.3436, 0.6998, 0.5568], ["La", 0.0087, 0.938, 0.8887], ["Sr", 0.0388, 0.1554, 0.3549], ["O", 0.3625, 0.9389, 0.183], ["O", 0.2178, 0.5791, 0.4463], ["O", 0.8945, 0.7601, 0.2883], ["O", 0.6984, 0.3812, 0.5663], ["O", 0.5554, 0.1268, 0.1165], ["O", 0.4263, 0.6439, 0.1826], ["O", 0.0104, 0.119, 0.5477], ["O", 0.6358, 0.7495, 0.3771], ["La", 0.8644, 0.1834, 0.9774], ["La", 0.5021, 0.808, 0.2611], ["La", 0.8, 0.8442, 0.4328], ["Sr", 0.2769, 0.1792, 0.583], ["O", 0.2419, 0.1737, 0.3742], ["O", 0.9838, 0.8282, 0.0442], ["O", 0.9803, 0.5573, 0.6419], ["O", 0.4521, 0.3397, 0.3151], ["O", 0.383, 0.0585, 0.8919], ["O", 0.173, 0.511, 0.8985], ["La", 0.5587, 0.2817, 0.463], ["La", 0.8868, 0.4161, 0.5243], ["O", 0.6873, 0.1501, 0.8699], ["La", 0.9734, 0.6479, 0.0654], ["Sr", 0.3919, 0.167, 0.2234], ["Sr", 0.5211, 0.2206, 0.952], ["Sr", 0.0193, 0.6567, 0.4631], ["O", 0.1754, 0.6826, 0.1037], ["O", 0.5401, 0.3608, 0.8215], ["O", 0.952, 0.6167, 0.8699], ["O", 0.6189, 0.1524, 0.6087]]}, "run_times": ["r²SCAN and HSE06 on the channel's crystal in our DFT code (8 atoms): 8 s on 16 vCPUs (Intel Xeon).", "melt, quench and vibrations of the glass with PET-MAD, 6 runs (94 atoms): 1,243 to 1,308 s each on 4 vCPUs (AMD EPYC).", "r²SCAN relaxation of the glass in our DFT code, 6 runs (94 atoms): 327 to 1,416 s each on 16 vCPUs (Intel Xeon).", "levels of the glass in our DFT code, once with HSE06 and twice with dielectric-dependent PBE0, 6 runs (94 atoms): 475 to 871 s each on 16 vCPUs (Intel Xeon).", "melt and quench of the insulator on the channel with PET-MAD, 10 runs (267 atoms): 1,314 to 2,033 s each on 16 vCPUs (AMD EPYC).", "r²SCAN relaxation of the stack in our DFT code, 10 runs (363 atoms): 246 to 812 s each on 16 vCPUs (Intel Xeon)."]}